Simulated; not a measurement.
{"formula": "CdAl4Sb4S", "space_group": "R3m", "property": "point defect", "of": {"defect": "Mg on Al's site", "site": ["Al", "3a", 0, 0, 0.3936]}, "method": {"name": "r²SCAN+rVV10 supercell at one k-point, searched from several starting structures in PBEsol, corrected for its size, and set against HSE06's band edges", "program": "VASP 6.6.1, with our DFT code for the band edges and the permittivity, and pydefect 0.10.1 for the correction", "known_error": "Twenty-four acceptors' levels were 0.26 eV from measured ones on average, and mostly too deep, and localised holes were up to 0.8 eV too deep; formation energies were 0.5 eV off for Schottky and Frenkel pairs, nearly all in halides, and a like calculation of neutral oxygen vacancies was 0.8 eV off."}, "notes": ["Only the nearest neighbours are listed, so longer bonds may be left out.", "The remaining notes are on the crystal's structure and ground state.", "Without spin–orbit coupling, a narrow gap in r²SCAN+rVV10 of a compound of Sb, Te, Hg or Tl can be too wide as well as too narrow.", "With spin–orbit coupling a gap in r²SCAN+rVV10 is usually too narrow, so it needn't be nearer the real one than the gap without."], "caution": "Some of these results are doubtful; see the notes after them.", "values": {"host_band_gap_eV": 1.34, "stable_charges": [0, -1], "further_charges_may_be_stable": true, "transition_levels": [{"charges": "0/-1", "above_valence_band_eV": 0.1, "below_conduction_band_eV": 1.25}], "formation_energy_with_fermi_level_at_valence_band_top_eV": {"0": 1.89, "-1": 1.99}, "formation_energy_with_fermi_level_in_mid_gap_eV": 1.31, "growth_for_these_energies": {"favours_the_defect": "most", "chemical_potentials_from_elements_at_0_K_eV": {"Mg": -1.7, "Al": -0.31}, "in_equilibrium_with": ["the phases into which the crystal would decompose, in its place", "elemental Cd", "solid Al₂S₃ from the Materials Project", "solid AlSb from the Materials Project", "solid CdSb from the Materials Project", "solid MgAl₂S₄ from the Materials Project"]}, "unpaired_electrons": {"0": 1, "-1": 0}}, "structure": {"cell": {"a": 4.325, "c": 52.529}, "sites": [["Cd", "3a", 0, 0, 0], ["Al", "3a", 0, 0, 0.1961], ["Al", "3a", 0, 0, 0.3936], ["Al", "3a", 0, 0, 0.5973], ["Al", "3a", 0, 0, 0.7948], ["Sb", "3a", 0, 0, 0.1452], ["Sb", "3a", 0, 0, 0.5465], ["Sb", "3a", 0, 0, 0.744], ["Sb", "3a", 0, 0, 0.9475], ["S", "3a", 0, 0, 0.3504]], "relaxed_in": "r²SCAN+rVV10", "starting_structure": "a calculated one, made by putting other elements into a structure from the Materials Project or the Crystallography Open Database and relaxing it with the learned potential PET-OMat"}, "ground_state": {"method": "r²SCAN+rVV10", "program": "our DFT code", "energy_above_hull_meV_per_atom": 16, "magnetic_order": "none"}, "notes_on_the_results": {"notes": ["Charges from +1 to −1 were calculated, in a supercell of 70 atoms whose images lie 11.4 Å apart. There, at one mean-value k-point, away from Γ, VASP relaxed ten defect structures with PBEsol, and then, with r²SCAN+rVV10, the best at each charge that the defect held. A relaxation stops, often at its first step in the second functional, once it is predicted to gain under 4 meV more in the first or 8 meV in the second, and that gain is counted. One that runs out of steps may have up to 50 meV left. The size correction (after Kumagai and Oba) uses a static permittivity of 11.3. Of three sites it is on the one that is lowest at a charge of −1, by 0.08 and 0.28 eV in PBEsol. Its other charges were started only there, and on another site its levels may differ. Of the four sites that Al has, only three were calculated.", "Aligned by the mean electrostatic potential, HSE06's valence-band top lies 0.20 eV below r²SCAN+rVV10's, and its conduction-band bottom 0.18 eV above r²SCAN+rVV10's, whose gap is 0.97 eV with the supercell's settings. These values leave out spin–orbit coupling, which narrows the ground state's gap by 0.20 eV. Unless it is said below, a deep level stays put while those edges move, so its depth changes by that edge's shift.", "At the level (0/−1) the hole is localised on and around one Sb (one with 3 Al and 1 Mg neighbours), though it is at the point of spreading. Its energy is taken from the orbital that it empties, in the distorted cell with that orbital filled, since r²SCAN would spread it out, and moves with the valence-band top from r²SCAN to HSE06. In our tests holes that spread this far over their neighbours came out 0.2 to 0.3 eV too deep in a cell of the usual size. So this acceptor may really be shallow. It isn't known whether the defect can turn positive, since no starting structure put a second hole into the first one's distortion.", "At a charge of −1, it has 1 S at 2.38 Å and 3 Sb at 2.74 Å, where Al had 1 S at 2.27 Å and 3 Sb at 2.65 Å. At a charge of 0 the defect has the localised hole. 26% of its orbital is on one Sb, with 33% in all on four more Sb, up to 4.5 Å away. The first Sb's 3 bonds to Al, of 2.62 Å, lengthen by 0.05 Å, and its bond to Mg, of 2.74 Å, lengthens by 0.21 Å.", "These energies put the crystal 16 meV per atom above its competing phases of other formulas, which is within the functional's error, so it is taken as level with them, which narrows the chemical potentials' range or fixes them.", "These further numbers aren't settled. The distortion that traps the hole costs 0.26 eV, so that its light would peak at 0.99 eV."]}, "run_times": {"this_property": ["Our DFT code, r²SCAN single point, 2 runs (10 atoms): 10 s (49 k-points) and 15 s (169 k-points) on 4 vCPUs (AMD EPYC).", "Our DFT code, r²SCAN single point with band energies, 2 runs (10 atoms, 49 k-points): 8 s (bands at 3 k-points) and 13 s (bands at 28 k-points) on 4 vCPUs (AMD EPYC).", "Our DFT code, HSE06 single point (10 atoms, 64 k-points): 55 s on 16 vCPUs (Intel Xeon).", "Our DFT code, r²SCAN single point with band energies (10 atoms, 100 k-points, bands at 4 k-points): 16 s on 4 vCPUs (Intel Xeon Platinum 8124M).", "Our DFT code, r²SCAN DFPT Γ-point phonons, permittivity and Born charges with their ground state (10 atoms, 100 k-points, 200-point k-mesh for the density and further k-points of its own for the field's response): 5.7 min on 4 vCPUs (Intel Xeon 6975P-C).", "pydefect, finite-size charge corrections, 12 runs: 2 to 5 s each on 4 vCPUs (Intel Xeon), summing to 39 s.", "Its runs, timed or not, include those on the perfect crystal, and any on an element, but not those behind its hull of competing phases."]}}